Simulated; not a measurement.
{"formula": "NaLuS2", "space_group": "R-3m", "property": "the gap and the moments in a hybrid functional", "method": {"name": "a hybrid functional, starting from the crystal as relaxed in r²SCAN", "program": "dft", "settings": {"hybrid": "r2SCAN0"}, "run_in": "r²SCAN0", "as_run": ["The DFT code calculated the crystal as relaxed in r²SCAN, with no atom moved, in r²SCAN0, which has 25% exact exchange at every range, with the rest of exchange and correlation from r²SCAN."], "in_general": "Bands and any moments are made self-consistent in the hybrid from the ground state's magnetic order, with atoms held and without spin–orbit coupling. The less a crystal screens, the more exact exchange it needs. In our tests against 125 nonmagnetic solids' measured gaps, HSE06 was mostly nearer where PBE0 gave under 5 eV, which averaged 0.5 too wide. PBE0 was nearer above. Beyond 6.5 eV both fell short. The DFT code gives the levels and the moments, and our own scripts find the band edges among them."}, "notes": ["The DFT code calculated the crystal as relaxed in r²SCAN, with no atom moved, in r²SCAN0, which has 25% exact exchange at every range, with the rest of exchange and correlation from r²SCAN."], "structure": {"cell": {"a": 3.886, "c": 19.825}, "sites": [["Na", "3a", 0, 0, 0], ["Lu", "3b", 0, 0, 0.5], ["S", "6c", 0, 0, 0.2414]], "relaxed_in": "r²SCAN", "starting_structure": "a measured one from the Crystallography Open Database"}, "values": {"band_gap_by_r²SCAN0_in_eV": 4.23}, "notes_on_the_results": {"notes": ["Band gap (r²SCAN0): 4.23 eV, indirect, from Γ to the zone-boundary point k = (0, 0.5, 1). The least direct gap is 5.33 eV, at the zone-boundary point k = (0, 0.5, 1). r²SCAN's own gap is 2.68 eV, and its least direct gap is 3.67 eV. Here k is in the reciprocal axes of the conventional cell."]}, "run_times": {"this_calculation": ["r²SCAN0 single point with band energies (4 atoms, 108 k-points, bands at 2 k-points): 8 s on 16 vCPUs (AMD EPYC)."]}}